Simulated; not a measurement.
{"formula": "PdPt14Sn", "space_group": "Amm2", "property": "Bader charges", "method": {"name": "r²SCAN, with Bader's analysis of the density", "program": "our DFT code", "known_error": "In our tests on over 100 crystals, our DFT code's and VASP's mean charges of an element differed by 0.01 e in the median, and by about 0.3 e at most, in perchlorates, where our DFT code's match a calculation with all the electrons."}, "notes": ["Sites are numbered by element in the order of the structure's list, and are given only where an element's atoms differ by 0.05 e or more.", "A Bader charge is not an oxidation state: in a salt it's usually smaller, and in an alloy it also counts how the atoms share the space.", "Our own script averages the atoms' charges, and gives any maximum of the density on a bond between two like atoms of a non-metal or metalloid to those atoms.", "Electrons between the atoms, as in an electride, count as an atom's unless the density has a maximum there.", "The values leave out spin–orbit coupling."], "caution": "The crystal's structure or ground state is in some doubt; see the notes after the results.", "values": {"mean_charges_e": {"Pd": 0.01, "Pt": -0.09, "Sn": 1.23}, "charges_of_unlike_sites_e": {"Pt1": -0.03, "Pt2": -0.01, "Pt3": -0.09, "Pt4": -0.03, "Pt5": -0.24, "Pt6": -0.02, "Pt7": -0.11}, "mean_basin_volumes_Å3": {"Pd": 14.1, "Pt": 15.8, "Sn": 13.1}}, "structure": {"cell": {"a": 9.316, "b": 5.535, "c": 9.64}, "sites": [["Pd", "2a", 0, 0, 0], ["Pt", "2b", 0.5, 0, 0.1702], ["Pt", "2b", 0.5, 0, 0.6699], ["Pt", "4c", 0.2491, 0, 0.3345], ["Pt", "4c", 0.25, 0, 0.835], ["Pt", "4d", 0, 0.2492, 0.7505], ["Pt", "4e", 0.5, 0.2501, 0.42], ["Pt", "8f", 0.2496, 0.2494, 0.0851], ["Sn", "2a", 0, 0, 0.5012]], "relaxed_in": "r²SCAN", "starting_structure": "a calculated one from the Alexandria database"}, "ground_state": {"method": "r²SCAN", "program": "our DFT code", "energy_above_hull_meV_per_atom": 41, "magnetic_order": "none"}, "notes_on_the_results": {"notes": ["The remaining notes are on the crystal's structure and ground state.", "Started from a learned potential's guess instead, DFT relaxes the crystal into another form, with space group Cmmm and 15.70 Å³ per atom, which is 18 meV per atom lower, and which the energy above the hull doesn't count."]}, "run_times": {"this_property": ["Our DFT code, r²SCAN single point with Bader charges (16 atoms, 864 k-points): 1.7 min on 16 vCPUs (Intel Xeon)."]}}